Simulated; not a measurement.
{"formula": "Cu2Au3Zn3", "space_group": "P-62m", "property": "Bader charges", "method": {"name": "r²SCAN, with Bader's analysis of the density", "program": "our DFT code", "known_error": "In our tests on over 100 crystals, our DFT code's and VASP's mean charges of an element differed by 0.01 e in the median, and by about 0.3 e at most, in perchlorates, where our DFT code's match a calculation with all the electrons."}, "notes": ["A Bader charge is not an oxidation state: in a salt it's usually smaller, and in an alloy it also counts how the atoms share the space.", "Our own script averages the atoms' charges, and gives any maximum of the density on a bond between two like atoms of a non-metal or metalloid to those atoms.", "Electrons between the atoms, as in an electride, count as an atom's unless the density has a maximum there.", "The values leave out spin–orbit coupling."], "structure": {"cell": {"a": 7.035, "c": 2.852}, "sites": [["Cu", "2c", "1/3", "2/3", 0], ["Au", "3g", 0.3483, 0, 0.5], ["Zn", "3f", 0.7149, 0, 0]], "relaxed_in": "r²SCAN", "starting_structure": "a calculated one from the Alexandria database"}, "values": {"mean_charges_e": {"Cu": 0.17, "Au": -0.61, "Zn": 0.5}, "mean_basin_volumes_Å3": {"Cu": 11.6, "Au": 20.2, "Zn": 12.8}}, "ground_state": {"method": "r²SCAN", "program": "our DFT code", "energy_above_hull_meV_per_atom": 38, "magnetic_order": "none"}, "run_times": {"this_property": ["Our DFT code, r²SCAN single point with Bader charges (8 atoms, 833 k-points): 28 s on 4 vCPUs (AMD EPYC)."]}}